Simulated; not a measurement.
{"formula": "Cs3TmBi2S6", "space_group": "C2/m", "property": "Bader charges", "method": {"name": "r²SCAN+rVV10, with Bader's analysis of the density", "program": "our DFT code", "known_error": "In our tests on ten compounds of lanthanides with 4f in the core, our DFT code's charge on the lanthanide was 0.03 to 0.08 e higher than VASP's, and no other element's differed by more."}, "notes": ["A Bader charge is not an oxidation state: in a salt it's usually smaller, and in an alloy it also counts how the atoms share the space.", "Our own script averages the atoms' charges, and gives any maximum of the density on a bond between two like atoms of a non-metal or metalloid to those atoms.", "The values leave out spin–orbit coupling.", "The remaining notes are on the crystal's structure and ground state.", "Tm is calculated as trivalent, with its 4f electrons held in the core, so their moment and levels are left out. Its PAW file is pslibrary's, regenerated with an added f projector that was set by agreement with VASP.", "Tm's empty 4f level may really lie below the conduction band, and narrow the gap.", "Without spin–orbit coupling, the gap in r²SCAN+rVV10 of a compound of Pb, Bi or Po can be far wider than the real one, as it is in PbTe and Bi₂Te₃.", "With spin–orbit coupling a gap in r²SCAN+rVV10 is usually too narrow, so it needn't be nearer the real one than the gap without.", "The ground state's values with spin–orbit coupling are our DFT code's without it, plus the changes that VASP finds in r²SCAN, since our DFT code can't add it with our PAW files that hold 4f electrons in the core."], "caution": "The crystal's structure or ground state is in some doubt; see the notes after the results.", "structure": {"cell": {"a": 7.125, "b": 12.336, "c": 8.35, "beta": 106.53}, "sites": [["Cs", "2a", 0, 0, 0], ["Cs", "4g", 0, 0.3297, 0], ["Tm", "2d", 0, 0.5, 0.5], ["Bi", "4h", 0, 0.1664, 0.5], ["S", "4i", 0.2414, 0, 0.688], ["S", "8j", 0.2229, 0.3393, 0.6864]], "relaxed_in": "r²SCAN+rVV10", "starting_structure": "a calculated one from the Alexandria database"}, "values": {"mean_charges_e": {"Cs": 0.79, "Tm": 1.99, "Bi": 1.39, "S": -1.19}, "mean_basin_volumes_Å3": {"Cs": 35.4, "Tm": 14.8, "Bi": 22.3, "S": 31.0}}, "ground_state": {"method": "r²SCAN+rVV10", "program": "our DFT code", "energy_above_hull_meV_per_atom": 0, "magnetic_order_without_4f_moments": "none"}, "notes_on_the_results": {"notes": ["The remaining notes are on the crystal's structure and ground state.", "The ground state's band edges weren't searched for again with spin–orbit coupling, so its gap with that may be too wide."]}, "run_times": {"this_property": ["Our DFT code, r²SCAN+rVV10 single point with Bader charges (12 atoms, 108 k-points): 7 s on 16 vCPUs (AMD EPYC)."]}}